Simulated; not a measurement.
{"formula": "S2I2O11", "space_group": "P2_1/c", "property": "doping limits", "method": {"name": "r²SCAN+rVV10 supercells of the charged native defects, at one k-point, corrected for their size, and set against HSE06's band edges", "program": "VASP 6.6.1, with our DFT code for the band edges and the permittivity, and pydefect 0.10.1 for the correction", "known_error": "Where two crystals' limits differed by 0.75 eV or more, the one with the lower value had reached the higher measured carrier density in 26 of 26 p-type pairs, mostly against three oxides, and 36 of 47 n-type ones, and in wide gaps the limits can be too hopeful by 0.7 eV or more."}, "notes": ["The limits are from vacancies of S, I and O; interstitial S, I and O; the antisites O on I, O on S, I on O, S on O, S on I and I on S. Of the sites of O, only three were calculated. Net charges are in brackets, with any spin. With its electrons paired, each is taken at its usual charges, or, if it has none, at growing charges of both signs, up to one that is too great for it, and beyond 4 only as far as its ions' full charges lead. Unpaired electrons are tried where one of those states has a level for them. A listed state needn't be the defect's stable one anywhere in the gap, and at a high charge may include carriers that the host traps beside it. The supercell has 120 atoms, and its images lie 12.1 Å apart. There, at one mean-value k-point, away from Γ, VASP relaxed 163 defect structures with PBEsol, and then, with r²SCAN+rVV10, each defect's best at each charge that it held. A relaxation stops, often at its first step in the second functional, once it is predicted to gain under 4 meV more in the first or 8 meV in the second, and that gain is counted. One that runs out of steps may have up to 50 meV left. The size correction (after Kumagai and Oba) uses a static permittivity of 4.0 to 19.0 by axis.", "A limit is the Fermi level at which the first of these native defects costs nothing, and says nothing of whether a dopant dissolves or is shallow. The growth may be as rich in I as the element is at 0 K, and isn't limited by the hot gas.", "The remaining notes are on the crystal's structure and ground state.", "The gap in r²SCAN+rVV10 is typically 20 to 30% too narrow, by our tests."], "structure": {"cell": {"a": 9.13, "b": 10.251, "c": 8.742, "beta": 94.48}, "sites": [["S", "4e", 0.1884, 0.1471, 0.2199], ["S", "4e", 0.3051, 0.0948, 0.7215], ["I", "4e", 0.111, 0.6686, 0.8827], ["I", "4e", 0.4187, 0.7149, 0.3822], ["O", "4e", 0.0781, 0.6669, 0.6832], ["O", "4e", 0.0838, 0.1984, 0.096], ["O", "4e", 0.1185, 0.0812, 0.3407], ["O", "4e", 0.1759, 0.027, 0.662], ["O", "4e", 0.2086, 0.6648, 0.4011], ["O", "4e", 0.2525, 0.2227, 0.8121], ["O", "4e", 0.3103, 0.0846, 0.1575], ["O", "4e", 0.3243, 0.6181, 0.8933], ["O", "4e", 0.3878, 0.1464, 0.5947], ["O", "4e", 0.3979, 0.0325, 0.8418], ["O", "4e", 0.4181, 0.7102, 0.1812]], "relaxed_in": "r²SCAN+rVV10", "starting_structure": "a calculated one from the Materials Project"}, "values": {"host_band_gap_eV": 4.33, "p_type_limit_above_valence_band_eV": null, "n_type_limit_below_conduction_band_eV": null, "growth_for_these_limits": "the one that needs the least gas"}, "ground_state": {"method": "r²SCAN+rVV10", "program": "our DFT code", "energy_above_hull_meV_per_atom": 0, "magnetic_order": "none"}, "notes_on_the_results": {"notes": ["Aligned by the mean electrostatic potential, HSE06's valence-band top lies 0.77 eV below r²SCAN+rVV10's, and its conduction-band bottom 0.27 eV above r²SCAN+rVV10's, whose gap is 3.29 eV with the supercell's settings. These values leave out spin–orbit coupling, which narrows the ground state's gap by 0.06 eV. HSE06 can make a gap this wide too narrow, and both limits too hopeful. In our tests the limits were up to 0.7 eV too hopeful in main-group oxides and nitrides, and the gaps fell shortest in salts, while those of titanates and a tantalate were about right. The chemical potentials are bounded by the crystal's competing phases, calculated in our DFT code with r²SCAN+rVV10 at 0 K, and by O₂ at 1000 K and 1 bar, with free energies from CODATA and the NIST-JANAF tables. Any lower form of its own formula is ignored.", "p-type limit: not settled, since a calculation gave no energy for the O vacancy (3+) and the atoms didn't settle around interstitial S (6+) and S on O (6+), which might pin first. The structures that did settle put it at 1.40 eV or more, counted from the valence-band top into the gap. With the Fermi level at that value, the O vacancy (2+) costs nothing. This is with chemical potentials, counted from the elements at 0 K, of −3.76 eV for S, −0.22 eV for I and −0.38 eV for O, in equilibrium with solid S₄I₂O₁₅ from the Materials Project and solid SI₂O₆ from the Materials Project. By these energies the crystal can't form from O₂ at 1000 K and 1 bar (−1.10 eV for O), so the growth that needs the least of that gas is taken, whether or not it is the best. For p-type doping it is usually the worst.", "In that growth, with the Fermi level at the valence-band top, the formation energies, in the order in which the donors would pin it, are −2.80 eV for the O vacancy (2+), −5.95 eV for I on O (5+), −1.19 eV for the O vacancy (+, spin 1/2), −3.47 eV for I on O (3+), −4.57 eV for interstitial I (4+, spin 1/2), −6.62 eV for I on O (6+, spin 1/2), −4.34 eV for I on O (4+, spin 1/2), −5.38 eV for interstitial I (5+), −2.15 eV for I on O (2+, spin 1/2), −7.52 eV for I on O (7+), −6.72 eV for I on O (8+, spin 1/2), −2.03 eV for S on O (4+), −0.48 eV for I on O (+), −0.90 eV for S on I (2+, spin 1/2), −0.92 eV for S on O (3+, spin 1/2), −0.26 eV for S on I (+), 0.71 eV for O on I (3+, spin 1), 1.16 eV for S on O (2+), 1.17 eV for O on I (2+, spin 3/2), 2.55 eV for O on I (+, spin 1), 5.85 eV for O on S (2+, spin 1), 3.52 eV for S on O (+, spin 1/2) and 5.56 eV for O on S (+, spin 1/2). Where a defect costs more at a greater charge, by these energies it never takes that charge with the Fermi level in the gap. For O on S (4+), a lower form of S on O (4+) and S on O (8+) there is only a rough estimate from PBEsol, by which each would pin the Fermi level later. Around the O vacancy (2+), one I atom nearby moves 1.5 Å away from the site, and then has 4 O at 1.84 to 2.21 Å.", "n-type limit: not settled, since the atoms didn't settle around one form of interstitial O (2−), which might pin first. The structures that did settle put it at 1.28 eV or more, counted from the conduction-band bottom into the gap. With the Fermi level at that value, I on S (−) costs nothing. This is in the same growth.", "In that growth, with the Fermi level at the conduction-band bottom, the formation energies, in the order in which the acceptors would pin it, are −1.28 eV for I on S (−), −2.91 eV for the S vacancy (6−), −2.05 eV for the S vacancy (5−, spin 1/2), −0.78 eV for O on S (4−), −0.70 eV for the I vacancy (5−), −0.32 eV for O on S (3−, spin 1/2), −0.36 eV for the I vacancy (4−, spin 1/2), −0.16 eV for interstitial O (2−), 0.26 eV for O on I (2−, spin 1/2), 0.41 eV for O on I (3−), 0.81 eV for I on O (3−), 0.99 eV for I on O (2−, spin 1/2), 1.50 eV for O on S (2−), 1.19 eV for I on O (−), 1.35 eV for interstitial O (−, spin 1/2), 4.26 eV for S on O (2−), 2.48 eV for O on I (−), 3.68 eV for O on S (−, spin 1/2) and 4.72 eV for S on O (−, spin 1/2). Where a defect costs more at a greater charge, by these energies it never takes that charge with the Fermi level in the gap. I on S (−) has 3 O at 1.76 to 1.89 Å, where S had 4 O at 1.43 to 1.64 Å (of which 1 O is now 3.56 Å away), and lies 1.6 Å off the site.", "O on S (3+) is left out, since it doesn't hold that charge here, and takes electrons from the valence band or from distant atoms. O on I (5−), O on I (4−), O on S (6−), O on S (5−), S on O (4−) and S on O (3−) are left out, since each doesn't hold that charge here, and gives electrons to the conduction band or to distant atoms. Whether a defect holds a charge was tested only in PBEsol or r²SCAN, so a state that is left out might be held with the Fermi level between r²SCAN's band edge and HSE06's. One of the runs for each of O on I (3+, spin 1) and O on I (3−) gave no usable energy, so a cheaper form may have been missed. A hole or an electron in a wide orbital that is made of a band's own states is taken to move with that band's edge from r²SCAN to HSE06. The formation energies above include that change, which is 0.77 eV for O on S (2+, spin 1) and 0.77 eV for I on O (8+, spin 1/2)."]}, "run_times": {"this_property": ["Our DFT code, r²SCAN single point, 2 runs (60 atoms): 17 s (16 k-points) and 23 s (54 k-points) on 16 vCPUs (AMD EPYC).", "Our DFT code, r²SCAN single point with band energies (60 atoms, 16 k-points, bands at 60 k-points): 52 s on 16 vCPUs (AMD EPYC).", "Our DFT code, r²SCAN single point with band energies (60 atoms, 16 k-points, bands at 15 k-points): 1.8 min on 4 vCPUs (Intel Xeon Platinum 8259CL).", "Our DFT code, HSE06 single point with band energies (60 atoms, 8 k-points, bands at 2 k-points): 4.2 min on 32 vCPUs (Intel Xeon).", "Our DFT code, r²SCAN single point with band energies (60 atoms, 36 k-points, bands at 4 k-points): 46 s on 16 vCPUs (Intel Xeon).", "Our DFT code, r²SCAN DFPT Γ-point phonons, permittivity and Born charges with their ground state (60 atoms, 16 k-points, further k-points of its own for the field's response): 11 s on one H100 GPU.", "pydefect, finite-size charge corrections, 208 runs: 2 to 4 s each on 4 vCPUs, summing to 9.9 min.", "Our DFT code, r²SCAN DFPT permittivity and Born charges with their ground state (60 atoms, 16 k-points, further k-points of its own for the field's response): 67 s on 16 vCPUs (Intel Xeon).", "Our DFT code, RPA@r²SCAN dielectric matrix at one q-point with its ground state (60 atoms, 1 k-point, 3,403 empty bands, 100 eV screening cutoff): 5.5 min on 16 vCPUs (Intel Xeon).", "Our DFT code, DD-RSH-CAM single point (60 atoms, 8 k-points): 3.8 min on 32 vCPUs (Intel Xeon).", "Our DFT code, DD-RSH-CAM's screened stand-in single point with band energies (60 atoms, 8 k-points, bands at 2 k-points): 4.1 min on 32 vCPUs (Intel Xeon).", "Its runs, timed or not, include those on the perfect crystal, and any on an element, but not those behind its hull of competing phases."]}}